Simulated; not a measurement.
{"formula": "C7H11NO4", "space_group": "P2_1", "property": "band gap", "method": {"name": "HSE06, without phonons or spin–orbit coupling, but for the values that name the coupling", "program": "dft", "known_error": "In our tests on crystals of molecules or rare-gas atoms, HSE06's gap was 2 to 4.6 eV narrower than our G₀W₀'s and 3.8 narrower than one measured band gap, though 0.3 above one edge of absorption."}, "notes": ["Coordinates of k are in the reciprocal axes of the conventional cell."], "structure": {"cell": {"a": 4.596, "b": 14.447, "c": 5.413, "beta": 98.86}, "sites": [["C", "2a", 0.0196, 0, 0.1119], ["C", "2a", 0.0306, 0.7065, 0.3645], ["C", "2a", 0.0753, 0.4145, 0.0478], ["C", "2a", 0.0972, 0.2396, 0.8982], ["C", "2a", 0.1527, 0.3436, 0.8595], ["C", "2a", 0.1745, 0.9607, 0.3607], ["C", "2a", 0.2002, 0.7922, 0.4717], ["H", "2a", 0.0773, 0.7327, 0.9843], ["H", "2a", 0.1141, 0.8891, 0.8718], ["H", "2a", 0.1215, 1.0006, 0.5195], ["H", "2a", 0.1655, 0.0453, 0.0268], ["H", "2a", 0.1538, 0.195, 0.5306], ["H", "2a", 0.233, 0.6013, 0.534], ["H", "2a", 0.2546, 0.4292, 0.1988], ["H", "2a", 0.3148, 0.585, 0.989], ["H", "2a", 0.3781, 0.3527, 0.8207], ["H", "2a", 0.4133, 0.9601, 0.369], ["H", "2a", 0.4371, 0.219, 0.153], ["O", "2a", 0.2064, 0.6271, 0.3645], ["O", "2a", 0.2308, 0.5521, 0.8378], ["O", "2a", 0.3484, 0.1888, 0.996], ["O", "2a", 0.4249, 0.7947, 0.6296], ["N", "2a", 0.0634, 0.8661, 0.3609]], "relaxed_in": "r²SCAN+rVV10", "starting_structure": "a measured one from the Crystallography Open Database"}, "values": {"band_gap_eV": 6.31, "gap_type": "direct", "valence_top_at": "zone-boundary point k = (0.5, 0, 0)", "conduction_bottom_at": "zone-boundary point k = (0.5, 0, 0)", "least_direct_gap_eV": 6.31, "band_gap_with_spin_orbit_eV": 6.31}, "ground_state": {"method": "r²SCAN+rVV10", "program": "dft", "energy_above_hull_meV_per_atom": 184, "band_gap_eV": 5.08, "magnetic_order": "none"}, "notes_on_the_results": {"notes": ["Spin–orbit coupling doesn't change the gap in r²SCAN on this structure, and so is taken not to change HSE06's."]}, "run_times": {"this_property": ["HSE06 single point with band energies (46 atoms, 16 k-points, bands at 5 k-points): 19 s on 16 vCPUs (AMD EPYC).", "r²SCAN single point (46 atoms, 30 k-points): 25 s on 4 vCPUs (AMD EPYC).", "r²SCAN single point (46 atoms, 112 k-points): 42 s on 16 vCPUs (Intel Xeon).", "r²SCAN single point with band energies, 3 runs (46 atoms, 30 k-points): from 15 s (bands at 22 k-points) to 21 s (bands at 72 k-points) on 16 vCPUs (AMD EPYC), summing to 51 s.", "r²SCAN+SOC single point with band energies (46 atoms, 30 k-points, with a search for the band edges over many further k-points): 76 s on 16 vCPUs (AMD EPYC).", "Together these used 52 vCPU-minutes.", "Of these, the runs added for a study of the band edges with spin–orbit coupling (methods run: r²SCAN, r²SCAN+SOC) used 47 vCPU-minutes.", "A calculation may also rest on runs that weren't added for it."]}}